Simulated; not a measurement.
{"formula": "NbFeSb", "space_group": "F-43m", "property": "point defect", "of": {"defect": "Te on Sb's site"}, "method": {"name": "HSE06 supercell at one k-point, with the atoms held where r²SCAN left them after a search in PBEsol, and corrected for its size", "program": "VASP 6.6.1, with our DFT code for the band gap and the permittivities, and pydefect 0.10.1 for the correction"}, "notes": ["Charges from +1 to −1 were calculated, in a supercell of 48 atoms whose images lie 10.3 Å apart. There, at one mean-value k-point, away from Γ, VASP relaxed ten defect structures with PBEsol, and then, with r²SCAN, the best at each charge that the defect held. A relaxation stops, often at its first step in the second functional, once it is predicted to gain under 4 meV more in the first or 8 meV in the second, and that gain is counted. One that runs out of steps may have up to 50 meV left. The size correction (after Kumagai and Oba) uses a static permittivity of 41.", "Only the nearest neighbours are listed, so longer bonds may be left out.", "HSE06 may make the gap of a non-magnetic compound of Fe far too wide, as it does pyrite's by over 1 eV, so levels may lie nearer one edge or both than is given."], "caution": "Some of these results are doubtful; see the notes after them.", "structure": {"cell": {"a": 5.925}, "sites": [["Nb", "4a", 0, 0, 0], ["Fe", "4c", 0.25, 0.25, 0.25], ["Sb", "4b", 0.5, 0.5, 0.5]], "relaxed_in": "r²SCAN", "starting_structure": "a calculated one from the Materials Project"}, "values": {"host_band_gap_eV": 1.26, "stable_charges": null, "transition_levels": [{"charges": "+1/0", "above_valence_band_eV": null, "below_conduction_band_eV": null}]}, "ground_state": {"method": "r²SCAN", "program": "our DFT code", "energy_above_hull_meV_per_atom": 0, "magnetic_order": "none"}, "notes_on_the_results": {"notes": ["VASP then ran HSE06 on two of the defect's structures and on the perfect cell, with the atoms held. Those are the states that were stable in r²SCAN or might become so, and the hybrid hasn't tested any other charge. The valence-band top is the perfect cell's highest level, moved by r²SCAN's step from its k-point to the true top, and the gap of 1.3 eV is HSE06's by our DFT code. These values leave out spin–orbit coupling, which hardly changes the ground state's gap.", "In a hybrid, at least one of this crystal's defects came out stable throughout the gap with its spin spread over many atoms. So the host's own atoms probably take moments in any cell that has spin, which then lies far too low beside those that were run without it. No charge or level here is settled.", "As the Fermi level rises through the gap, the defect's charge seems to go from +1 to 0. (+1/0) came out shallow: no deeper state of its electron was found, and a hydrogen-like model with a calculated band mass of 0.33 free-electron masses binds it by under 0.01 eV. No negative state was found to be stable in the gap.", "Counting from the valence-band top, the study from r²SCAN's energies, in the same gap, has (+1/0) shallow, under 0.01 eV from the conduction-band bottom by a hydrogen-like model.", "At a charge of +1, it has 4 Fe at 2.53 Å and 6 Nb at 2.98 Å, where Sb had 4 Fe at 2.57 Å and 6 Nb at 2.96 Å.", "In HSE06 some of the charge is in a band at a charge of 0, so that state is left out.", "This method can miss carriers that trap themselves on low-spin Co in its oxides, so it may miss one on Fe here, and a shallow level may in truth be deep. At a charge of −1 the extra electrons spread widely from each of the search's usual starting structures that settled in PBEsol, whose conduction band lies too low. So four distorted starting structures were relaxed again at a k-point where that band lies 0.50 eV higher. None gave a settled structure with those electrons localised in the gap. A DX centre isn't ruled out.", "These further numbers aren't settled. A state at a charge of 0 isn't counted, since some of the charge is in a band. If it is counted, then by HSE06's own states, at +1 and 0, (+1/0) lies 0.38 eV inside the valence band, and the charge is 0 throughout the gap. The energy of so spread an electron depends on the cell. At its one k-point, the perfect crystal's lowest empty level lies 0.45 eV above the conduction-band bottom, and the electron gains up to 0.16 eV by exchange with itself.", "The remaining notes are on the crystal's structure and ground state.", "Without spin–orbit coupling, a narrow gap in r²SCAN of a compound of Sb, Te, Hg or Tl can be too wide as well as too narrow."], "on_the_method": {"known_error": "Twenty donors' levels were 0.13 eV from measured ones on average, but the eight deeper than 0.1 eV were 0.3 off and the worst 1.2."}}, "run_times": {"this_property": ["Our DFT code, r²SCAN single point (3 atoms, 6×6×6 k-mesh): 4 s on 4 vCPUs (AMD EPYC).", "Our DFT code, HSE06 single point with band energies (3 atoms, 7×7×7 k-mesh, bands at 4 k-points): 35 s on 16 vCPUs (AMD EPYC).", "Our DFT code, r²SCAN single point with band energies (3 atoms, 7×7×7 k-mesh, bands at 4 k-points): 4 s on 4 vCPUs (AMD EPYC).", "Our DFT code, r²SCAN DFPT Γ-point phonons, permittivity and Born charges with their ground state (3 atoms, 432 k-points, further k-points of its own for the field's response): 15 s on 4 vCPUs (AMD EPYC).", "pydefect, finite-size charge corrections, 10 runs: 2 s each on 4 vCPUs, summing to 20 s.", "Its runs, timed or not, include those on the perfect crystal, and the semilocal search for the defect's structures."]}}